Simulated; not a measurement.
{"formula": "LaPtAl4", "space_group": "Cmcm", "property": "orbital make-up of the electronic states", "method": {"name": "r²SCAN, with Löwdin's projections of the states", "program": "our DFT code", "known_error": "In our tests on 61 crystals, our DFT code and VASP agreed within 0.05 eV on a centre and 1 point on a share nine times in ten, but another choice of orbitals often changes a share by 10 to 60% of itself, and typically moves a centre by 0.1 eV, or by 0.3 for an early metal's d and 0.7 for a metal's p."}, "notes": ["Our DFT code projects the states on free atoms' orbitals, made orthogonal by Löwdin's method, and our own script averages over energy, so counts and shares are approximate.", "A shell's centre is the mean energy of the middle 80% of its filled states, over all its element's atoms, and its marks are the means around their 10% and 90% points. Its count includes its share of the bonds, so a formally empty shell has one too.", "Energies are from the Fermi level, and states are counted down to −12 eV, or −17 for La 5d and Al 3p. A shell may have gaps between its marks, so its centre is a mean and needn't be a level. Weight in a distant band can pull a mark far out, and the centre too.", "Densities of states are of both spins, and are converged to about 5%, except beside narrow peaks and in dips. Those at the Fermi level are averaged over about 0.1 eV, so beside a steep edge they take in its tail.", "The rest of the states lies in shells that aren't named, such as most elements' outer s, or in no orbital, as between the atoms. Most metals' empty p shells aren't projected on, so their neighbours' counts and shares take in part of that weight.", "The d shell of La is wide enough to take in part of the neighbours' states, so its weight in the filled states and at the Fermi level can be too high.", "The f shell of La is empty in the free atom, so its count is mixed in from other states, and its weight in the filled states and at the Fermi level depends much on the projection.", "These states are calculated without spin–orbit coupling, which would split Pt 5d."], "structure": {"cell": {"a": 4.277, "b": 16.166, "c": 6.79}, "sites": [["La", "4c", 0, 0.3854, 0.25], ["Pt", "4c", 0, 0.7223, 0.25], ["Al", "4a", 0, 0, 0], ["Al", "4c", 0, 0.5728, 0.25], ["Al", "8f", 0, 0.1886, 0.0533]], "relaxed_in": "r²SCAN", "starting_structure": "a calculated one from the Alexandria database"}, "values": {"filled_shells": {"La 5d": {"electrons_per_atom": 2.5, "centre_eV": -2.48, "lower_mark_eV": -6.2, "upper_mark_eV": -0.5}, "La 4f": {"electrons_per_atom": 0.2, "centre_eV": -1.56, "lower_mark_eV": -4.8, "upper_mark_eV": -0.2}, "Pt 5d": {"electrons_per_atom": 9.0, "centre_eV": -4.63, "lower_mark_eV": -6.1, "upper_mark_eV": -2.8}, "Al 3p": {"electrons_per_atom": 2.1, "centre_eV": -3.39, "lower_mark_eV": -7.7, "upper_mark_eV": -0.8}}, "states_at_the_fermi_level_per_eV_per_atom": 0.33, "mean_states_per_eV_per_atom_in_ranges_from_the_fermi_level": {"−1.5 to 0 eV": 0.43, "−0.3 to 0 eV": 0.32, "0 to 0.3 eV": 0.29, "0 to 1.5 eV": 0.37}, "shares_at_the_fermi_level_percent": {"Al 3p": 49, "La 5d": 24, "Pt 5d": 7, "La 4f": 6, "the rest": 15}, "states_at_the_fermi_level_per_eV_per_atom_of_its_element": {"La 5d": 0.47, "La 4f": 0.11, "Pt 5d": 0.14, "Al 3p": 0.24}}, "ground_state": {"method": "r²SCAN", "program": "our DFT code", "energy_above_hull_meV_per_atom": 33, "magnetic_order": "none"}, "notes_on_the_results": {"notes": ["Within 1.5 eV of the Fermi level the density of states, per eV and atom and averaged over about 0.1 eV, is highest (0.77) at −1.40 eV. It stays above half of that from −2.73 to −0.93 eV, which reaches beyond those 1.5 eV. Within 1.5 eV of the Fermi level it is lowest (0.23) at +0.65 eV."]}, "run_times": {"this_property": ["Our DFT code, r²SCAN single point with density of states (12 atoms, 486 k-points, 2,560-point k-mesh for the density of states): 43 s on 16 vCPUs (AMD EPYC)."]}}